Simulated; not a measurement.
{"formula": "La2Pd3Ga2", "space_group": "Cmcm", "property": "Bader charges", "method": {"name": "r²SCAN, with Bader's analysis of the density", "program": "our DFT code", "known_error": "In our tests on over 100 crystals, our DFT code's and VASP's mean charges of an element differed by 0.01 e in the median, and by about 0.3 e at most, in perchlorates, where our DFT code's match a calculation with all the electrons."}, "notes": ["Sites are numbered by element in the order of the structure's list, and are given only where an element's atoms differ by 0.05 e or more.", "A Bader charge is not an oxidation state: in a salt it's usually smaller, and in an alloy it also counts how the atoms share the space.", "Our own script averages the atoms' charges, and gives any maximum of the density on a bond between two like atoms of a non-metal or metalloid to those atoms.", "Electrons between the atoms, as in an electride, count as an atom's unless the density has a maximum there."], "structure": {"cell": {"a": 4.203, "b": 19.343, "c": 7.3}, "sites": [["La", "4c", 0, 0.0627, 0.25], ["La", "4c", 0, 0.8499, 0.25], ["Pd", "4c", 0, 0.2276, 0.25], ["Pd", "8f", 0, 0.4332, 0.0475], ["Ga", "8f", 0, 0.305, 0.5603]], "relaxed_in": "r²SCAN", "starting_structure": "a calculated one from the Alexandria database"}, "values": {"mean_charges_e": {"La": 1.52, "Pd": -1.04, "Ga": 0.05}, "charges_of_unlike_sites_e": {"La1": 1.56, "La2": 1.48}, "mean_basin_volumes_Å3": {"La": 21.9, "Pd": 23.7, "Ga": 16.8}}, "ground_state": {"method": "r²SCAN", "program": "our DFT code", "energy_above_hull_meV_per_atom": 26, "magnetic_order": "none"}, "run_times": {"this_property": ["Our DFT code, r²SCAN single point with Bader charges (14 atoms, 320 k-points): 23 s on 16 vCPUs (AMD EPYC)."]}}